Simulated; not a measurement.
{"formula": "NaTl2MgBr5", "space_group": "Cmc2_1", "property": "relaxed structure and formation energy", "method": {"name": "r²SCAN+rVV10", "program": "our DFT code"}, "notes": ["The values with spin–orbit coupling rest on a further run, with no atom moved. All the others leave it out. In our tests on six compounds, our DFT code and VASP differed by 0.01 eV per atom on average in the coupling's effect on the formation energy.", "The hull is built from a list of measured and predicted phases of these elements, in the same method. Most of those were relaxed by a learned potential and then loosely by DFT, which in a few left the potential's cell as it was.", "Without spin–orbit coupling, which lowers free atoms of Tl, Pb, Bi and Po, the cohesive energy is too high.", "A label such as Tl1 counts that element's sites, in the structure's order.", "The formation energy is relative to bcc Na, hcp Tl, hcp Mg and solid Br₂.", "Our list of phases has no other structure of this formula, so none was compared.", "Without spin–orbit coupling, the gap in r²SCAN+rVV10 of a halide of Tl or Pb is typically about 10% too narrow.", "With spin–orbit coupling a gap in r²SCAN+rVV10 is usually too narrow, so it needn't be nearer the real one than the gap without."], "values": {"formation_energy_eV_per_atom": -1.344, "energy_above_hull_meV_per_atom": 59, "cohesive_energy_eV_per_atom": 3.02, "band_gap_eV": 2.89, "gap_is_direct": false, "least_direct_gap_eV": 3.36, "density_g_per_cm3": 5.18, "volume_Å3_per_atom": 30.46, "magnetic_order": "none", "formation_energy_with_spin_orbit_eV_per_atom": -1.304, "band_gap_with_spin_orbit_eV": 2.58, "least_direct_gap_with_spin_orbit_eV": 3.07, "dimensions_of_bonding": 3, "is_polar": true, "nearest_neighbours_Å": {"Mg–Br": 2.68, "Na–Br": 2.72, "Tl–Br": 3.19}, "neighbours": {"Na": "5 Br at 2.72 to 3.11 Å", "Tl1": "8 Br at 3.20 to 3.60 Å", "Tl2": "6 Br at 3.19 to 3.40 Å", "Mg": "6 Br at 2.68 to 2.76 Å [MgBr₆ octahedron, angles 84 to 97°]", "Br1": "1 Na at 2.72 Å and 4 Tl (2 at 3.19 and 2 at 3.20 Å)", "Br2": "1 Mg at 2.69 Å, 1 Na at 3.11 Å and 4 Tl (2 at 3.40 and 2 at 3.51 Å)", "Br3": "2 Mg at 2.72 Å (97° apart), 1 Na at 3.03 Å and 1 Tl at 3.40 Å", "Br4": "2 Mg at 2.76 Å (95° apart) and 3 Tl (1 at 3.23 and 2 at 3.43 Å)", "Br5": "1 Mg at 2.68 Å, 2 Na at 2.76 Å and 2 Tl at 3.31 and 3.60 Å"}, "lowest_mixture_of_other_formulas": [{"formula": "TlMgBr3", "space_group": "Pnma", "share_of_atoms": 0.556, "formation_energy_eV_per_atom": -1.424, "structure_is_by_analogy": true}, {"formula": "NaBr", "space_group": "Fm-3m", "share_of_atoms": 0.222, "formation_energy_eV_per_atom": -1.8, "structure_is_from": "the Materials Project"}, {"formula": "TlBr", "space_group": "Pm-3m", "share_of_atoms": 0.222, "formation_energy_eV_per_atom": -0.954, "structure_is_from": "the Materials Project"}], "energy_above_that_mixture_meV_per_atom": 59}, "structure": {"cell": {"a": 4.071, "b": 18.199, "c": 14.797}, "sites": [["Na", "4a", 0, 0.0304, 0], ["Tl", "4a", 0, 0.3569, 0.1581], ["Tl", "4a", 0, 0.4094, 0.7906], ["Mg", "4a", 0, 0.2838, 0.4331], ["Br", "4a", 0, 0.0083, 0.6776], ["Br", "4a", 0, 0.1384, 0.4652], ["Br", "4a", 0, 0.1916, 0.0517], ["Br", "4a", 0, 0.2325, 0.8091], ["Br", "4a", 0, 0.4262, 0.3863]], "relaxed_in": "r²SCAN+rVV10", "before_relaxation": {"source": "a calculated one from the Alexandria database", "space_group": "Cmc2_1", "cell": {"a": 4.184, "b": 18.513, "c": 15.399}, "sites": [["Na", "4a", 0, 0.0446, 0], ["Tl", "4a", 0, 0.3611, 0.1571], ["Tl", "4a", 0, 0.4157, 0.7974], ["Mg", "4a", 0, 0.2752, 0.4241], ["Br", "4a", 0, 0.0053, 0.6707], ["Br", "4a", 0, 0.1328, 0.4584], ["Br", "4a", 0, 0.2028, 0.0377], ["Br", "4a", 0, 0.2391, 0.8031], ["Br", "4a", 0, 0.418, 0.3858]]}}, "notes_on_the_results": {"notes": ["DFT reaches this structure both by itself and after a learned potential has taken the relaxation's first steps. No distortion of lower symmetry was looked for, except any that an order of spins or orbitals brings, so the crystal may be unstable against one.", "Through its 5 Br, Na shares edges with 4 Tl and 2 Mg, and corners with 2 Na (Na–Br–Na 95°), 5 Tl and 1 Mg. Through its 8 Br, Tl1 shares faces with 3 Tl and 1 Mg, edges with 2 Na, 1 Tl and 2 Mg, and corners with 3 Na, 6 Tl and 2 Mg. Through its 6 Br, Tl2 shares a face with 1 Tl, edges with 2 Na, 3 Tl and 2 Mg, and corners with 2 Na, 6 Tl (Tl–Br–Tl 115 to 166°) and 1 Mg. Through its 6 Br, Mg shares a face with 1 Tl, edges with 2 Na, 4 Tl and 2 Mg, and corners with 1 Na and 3 Tl.", "No moments survive from a start with parallel spins.", "The band gap is indirect, from Γ to a point near k = (0.49, 0.04, 0). The least direct gap lies at a point near k = (0.5, 0, 0). Here k is in the reciprocal axes of the conventional cell."], "on_the_method": {"known_error": "On compounds with a large volume per atom in our tests, it missed measured formation enthalpies by 0.06 eV per atom and volumes by 1.7% on average. Its competing phases and elements may have used any of our builds. Put on one zero, their energies agreed within 0.13 meV per atom in nine of ten, but about one magnetic run in fifty ended in another state."}}, "run_times": {"relaxation_and_ground_state": ["The learned potential PET-MAD, first guess at the structure, which DFT may not use (18 atoms): 18 s on 4 vCPUs (Intel Xeon).", "Our DFT code, r²SCAN+rVV10 single point, 3 runs (18 atoms): from 12 s (12 k-points) to 37 s (20 k-points, spin-polarised) on 4 vCPUs (Intel Xeon), summing to 79 s.", "Our DFT code, r²SCAN+rVV10 relaxation, 3 runs (18 atoms): from 12 s (12 k-points, 6 steps) to 22 s (80 k-points, 2 steps) on 16 vCPUs (Intel Xeon), summing to 50 s.", "Our DFT code, r²SCAN+rVV10 single point with band energies, 3 runs (18 atoms, 20 k-points): from 9 s (bands at 14 k-points) to 18 s (bands at 54 k-points) on 16 vCPUs, summing to 39 s.", "Our DFT code, r²SCAN+rVV10+SOC single point with band energies, 2 runs (18 atoms, 12 k-points): 31 s (bands at 13 k-points) and 90 s (with a search for the band edges over many further k-points) on 16 vCPUs (Intel Xeon).", "Together these used 62 vCPU-minutes."]}}